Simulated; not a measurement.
{"formula": "HfZrTiNi3PdAs4", "space_group": "Pm", "property": "plasma frequency and Fermi velocity", "method": {"name": "r²SCAN", "program": "The DFT code and BoltzTraP2 26.3.1", "known_error": "In our tests on 28 metals, its plasma frequencies missed the measured ones by 13% in the median and were mostly too high, most of all in the magnets Fe and FeSn, at 1.7 and 2.6 times the measured."}, "notes": ["BoltzTraP2 interpolated the bands from 819 irreducible k-points. The sums over the Fermi surface are at 300 K, without spin–orbit coupling. The plasma frequency is Drude's, unscreened. All electrons are taken to have one mean free path λ, which isn't calculated. Correlations that make electrons heavier are left out."], "caution": "Some of these results are doubtful; see the notes after them.", "values": {"plasma_frequency_eV": 1.04, "rms_fermi_velocity_1e5_m_per_s": 1.97, "resistivity_times_mean_free_path_1e-16_ohm_m2": 98.5, "lowest_plasma_frequency_eV": 0.8, "highest_plasma_frequency_eV": 1.16, "resistivity_times_mean_free_path_along_best_axis_1e-16_ohm_m2": 82.3, "resistivity_times_mean_free_path_along_worst_axis_1e-16_ohm_m2": 160}, "structure": {"cell": {"a": 6.426, "b": 3.807, "c": 7.204, "beta": 91.31}, "sites": [["Hf", "1a", 0, 0, 0], ["Zr", "1b", 0.4521, 0.5, 0.5198], ["Ti", "1b", 0.941, 0.5, 0.3751], ["Ni", "1a", 0.1117, 0, 0.6338], ["Ni", "1b", 0.3192, 0.5, 0.1404], ["Ni", "1b", 0.8624, 0.5, 0.7436], ["Pd", "1a", 0.6181, 0, 0.2455], ["As", "1a", 0.2195, 0, 0.3216], ["As", "1a", 0.7436, 0, 0.5867], ["As", "1b", 0.2367, 0.5, 0.8215], ["As", "1b", 0.7091, 0.5, 0.0456]], "relaxed_in": "r²SCAN", "starting_structure": "a calculated one from the Open Quantum Materials Database"}, "ground_state": {"method": "r²SCAN", "program": "dft", "energy_above_hull_meV_per_atom": 33, "magnetic_order": "none"}, "notes_on_the_results": {"notes": ["The plasma frequency is 1.16 eV along [10−1], 1.12 along b and 0.80 at 7° from [101], with a root mean square of 1.04. On their own k-mesh, these sums have 0.17 states per eV and atom at the Fermi level.", "The resistivity times λ is 82.3 × 10⁻¹⁶ Ω m² at 2° from [10−1], 83.1 along b and 160 at 5° from [101], with a harmonic mean of 98.5.", "In this method it has few carriers, whose number rests on a slight overlap of the bands, so these figures are only rough."]}, "run_times": {"this_property": ["r²SCAN single point with band energies, 5 runs (11 atoms, 240 k-points): from 29 s (bands at 124 k-points) to 68 s (bands at 819 k-points) on 16 vCPUs (Intel Xeon), summing to 4.0 min.", "BoltzTraP2, band interpolation and Boltzmann transport, 3 runs (11 atoms): from 3 s (4 bands, 124 irreducible k-points) to 5 s (5 bands, 819 irreducible k-points) on 4 vCPUs (AMD EPYC), summing to 12 s.", "Together these used 65 vCPU-minutes."]}}